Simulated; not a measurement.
{"material": "amorphous As₂₄Se₃₉Te₃₇", "nominal_atomic_percent": {"As": 24.0, "Se": 39.0, "Te": 37.0}, "how_its_cells_were_made": "A learned potential (a NEP) cooled 6 melts of about 100 atoms (starting temperature 1200 K) at 0.7 K/ps, under 0.3 GPa, and another, PET-MAD, annealed them. VASP, in r²SCAN+rVV10 without spin, then relaxed each glass's atoms and volume at 0 K. The melts were cooled under a load, which was chosen to bring six trial glasses near their measured densities. So fast a quench leaves more disorder than a real glass has, and the composition may really crystallise or unmix.", "cell": "Number 1 of 6. One cell's values scatter about the glass's.", "atoms_in_the_cell": {"As": 24, "Se": 39, "Te": 37}, "structure": {"method": "A learned potential's quench, last relaxed in r²SCAN+rVV10 by our DFT code.", "cubic_cell_side_angstrom": 14.816, "positions_angstrom": {"As": [[7.44, 2.56, 4.82], [14.64, 2.36, 0.94], [0.37, 9.31, 3.64], [2.16, 7.68, 8.7], [0.82, 8.5, 1.32], [14.09, 14.16, 13.98], [13.74, 7.36, 13.45], [5.37, 5.89, 9.14], [10.4, 14.77, 14.35], [13.95, 4.02, 7.61], [10.5, 11.37, 13.76], [0.02, 10.71, 12.96], [3.14, 7.89, 5.49], [14.54, 1.94, 4.69], [1.75, 5.47, 14.34], [0.98, 0.68, 7.73], [11.24, 1.45, 7.77], [7.07, 12.63, 14.23], [14.04, 10.09, 8.37], [8.24, 3.92, 2.86], [12.27, 10.78, 4.71], [4.39, 3.96, 12.23], [7.64, 6.83, 4.88], [7.14, 0.38, 1.82]], "Se": [[5.79, 4.12, 5.67], [0.85, 7.37, 4.97], [6.28, 5.23, 11.32], [12.84, 8.79, 3.42], [0.63, 11.89, 9.23], [8.54, 6.82, 7.13], [9.4, 9.57, 12.47], [1.36, 3.0, 7.25], [3.97, 7.47, 10.29], [10.02, 5.08, 10.95], [3.03, 6.05, 7.08], [13.65, 12.61, 12.16], [14.38, 6.11, 10.08], [13.64, 0.98, 2.69], [2.09, 2.64, 1.58], [14.12, 11.19, 6.23], [6.58, 1.5, 7.95], [13.23, 5.45, 12.0], [2.72, 9.55, 7.28], [9.52, 5.46, 4.28], [5.86, 0.99, 3.79], [1.77, 6.36, 1.83], [10.04, 0.23, 9.47], [10.0, 13.29, 12.42], [12.8, 3.39, 5.52], [4.12, 5.6, 14.0], [10.54, 11.74, 7.36], [2.62, 12.65, 5.99], [6.84, 7.74, 8.47], [1.33, 7.44, 12.99], [8.87, 11.66, 0.72], [2.84, 9.81, 1.0], [14.27, 14.76, 5.99], [10.69, 9.71, 6.14], [5.65, 13.29, 1.25], [5.64, 10.73, 13.69], [9.85, 3.4, 7.41], [13.11, 9.23, 12.05], [2.55, 4.4, 10.71]], "Te": [[7.4, 12.25, 10.0], [8.36, 9.28, 3.93], [10.26, 0.47, 4.61], [11.69, 10.85, 9.44], [8.38, 3.77, 9.47], [5.15, 11.36, 8.68], [10.69, 7.17, 0.3], [6.52, 0.42, 11.87], [13.08, 2.33, 9.44], [11.83, 1.67, 13.1], [8.86, 13.01, 3.96], [8.26, 6.47, 14.07], [4.36, 5.17, 3.81], [2.18, 3.43, 4.09], [3.48, 10.78, 3.27], [11.25, 4.31, 14.67], [6.57, 10.37, 6.44], [8.18, 14.32, 7.81], [6.67, 6.45, 1.49], [6.17, 9.06, 2.23], [4.78, 0.88, 9.74], [13.58, 4.75, 1.35], [12.26, 13.28, 0.85], [6.98, 9.92, 11.68], [1.77, 13.04, 3.5], [1.09, 2.74, 11.97], [6.36, 12.89, 5.23], [1.38, 12.94, 0.24], [1.88, 10.63, 11.01], [3.44, 14.39, 13.67], [12.5, 6.7, 8.33], [3.33, 0.18, 6.58], [10.55, 7.45, 10.08], [1.97, 0.16, 11.42], [5.95, 2.47, 0.73], [7.52, 2.59, 13.32], [10.21, 2.23, 2.38]]}}, "density": {"method": "The volume that VASP's r²SCAN+rVV10 gave after the learned potential's quench.", "known_error": "It was about 4% under the measured density in 32 chalcogenide glasses and films.", "g_per_cm3": 4.9}, "thermal_conductivity": {"method": "Calculated by the harmonic theory of Allen and Feldman, in r²SCAN+rVV10 without spin, by our plane-wave PAW DFT code. That relaxed the cell's atoms again at its volume, to 0.003 eV/Å, and found its force constants by perturbation theory, at 300 eV and Γ. They were interpolated to 4×4×4 wavevectors, with the long-ranged forces of the Born charges. A mode's diffusivity sums its couplings to the others by the heat flux, and we gave that sum's delta function a Gaussian's standard deviation of 0.31 meV, which is four spacings of the lower half of the modes. The modes have Bose–Einstein statistics, and the structure is frozen at every temperature. Anharmonicity, the long free paths of sound waves, any electrons' heat and a film's interfaces are left out.", "known_error": "It usually reads low, and it failed its check on changes. For about 35 chalcogenide glasses and films at room temperature, it gave a median of about 0.75 of the measured value, and 0.6 to 1.15 for eight in ten. Most bulk selenides read about 0.7, as did Ge₂Sb₂Te₅, the best-measured film, while one laboratory's films and two Te-rich glasses mostly read high. It followed the changes among bulk Ge–Ga–Se glasses, but among like tellurides it did worse than assuming none. Other temperatures are unchecked, and many such glasses soften or crystallise below 600 K.", "at_300_k_w_per_m_k": 0.128, "along_x_y_and_z_at_300_k_w_per_m_k": [0.126, 0.125, 0.132], "by_temperature_w_per_m_k": {"100 K": 0.12, "150 K": 0.124, "200 K": 0.126, "250 K": 0.127, "300 K": 0.128, "400 K": 0.128, "500 K": 0.128, "600 K": 0.128}}, "dielectric_response": {"method": "Perturbation theory in r²SCAN+rVV10 by our DFT code, on one shifted k-point, with the ions' part from the harmonic modes at Γ. One soft mode can dominate that part in a cell.", "known_error": "These weren't checked against measurements, and defect levels in a quenched cell's gap can inflate them. In 99 chalcogenide cells the electronic constant was a median 6% above that of a method in VASP, and the static one 9%. In this cell, the program warned that the k-points may be too few for this response.", "electronic_dielectric_constant": 11.0, "static_dielectric_constant": 16.9, "mean_born_charges_e": {"As": 1.76, "Se": -1.14, "Te": 0.05}}, "run_times": ["r²SCAN+rVV10 relaxation, perturbation theory with a field and Allen–Feldman sums in our DFT code (100 atoms): 3,066 s on 16 vCPUs (AMD EPYC)."]}